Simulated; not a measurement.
{"formula": "Y2O2(CN2)", "space_group": "P6_3/mmc", "property": "lattice thermal conductivity", "of": {"temperature_K": 300}, "method": {"name": "the phonons' Boltzmann equation with three-phonon, four-phonon and isotope scattering, and wave-like tunnelling between branches, on forces from r²SCAN", "program": "The DFT code, phono3py 4.13 and FourPhonon 1.3, with our own scripts for the force constants", "known_error": "In our test of r²SCAN near 300 K on 44 crystals that are bonded in three dimensions, it lay typically 13% above single crystals' measured values and 50% above polycrystals', and one in ten was off by a factor of 2."}, "notes": ["The crystal is taken as perfectly ordered, and any mixing of its elements on one kind of site, as in a solid solution, would usually lower the conductivity, and greatly if their masses differ widely.", "The conductivity is a mean over directions, for the perfect lattice as it is at 0 K, whether or not that survives to this temperature.", "The force constants were fitted to the forces in 56 randomly displaced supercells, with Born charges found by perturbation theory with r²SCAN.", "The strongest bonds set the cubic forces' share, which says little of a loosely held atom.", "The carriers' medians are weighted by the heat that each mode carries, and that of the free path needn't be the product of the other two. These medians follow whichever modes still carry the heat, so more scattering can raise them.", "Branches are counted from the lowest at each wavevector.", "The phonons' mesh has 507 wavevectors, and a listed mode's share of the heat is that of all its equivalent wavevectors together. The modes nearest Γ also stand for the longer waves that the mesh misses, so their shares, and those of the lowest frequencies, depend on the mesh.", "Tunnelling between branches is in the conductivity, and is left out of the shares of the heat and of the medians.", "The grains' walls are taken to scatter every phonon. The values by axis within one grain have the bulk crystal's tunnelling.", "Wavevectors q are in the reciprocal axes of the conventional cell.", "The remaining notes are on the crystal's structure and ground state.", "The gap in r²SCAN is typically 20 to 30% too narrow, by our tests."], "caution": "Some of these results are doubtful; see the notes after them.", "values": {"conductivity_W_per_m_K": 9.0, "conductivity_by_axis_W_per_m_K": {"a": 11, "b": 11, "c": 5.5}, "isotopically_pure_conductivity_W_per_m_K": 9.0, "conductivity_in_100_nm_grains_W_per_m_K": 6.8, "conductivity_by_axis_within_one_100_nm_grain_W_per_m_K": {"a": 8.3, "b": 8.3, "c": 3.9}, "frequency_below_which_heat_is_carried_in_100_nm_grains_cm-1": {"50%": 113, "90%": 205}, "percent_of_heat_by_the_lowest_three_branches_in_100_nm_grains": 41, "lattice_thermal_diffusivity_mm2_per_s": 4.2, "isochoric_heat_capacity_MJ_per_m3_K": 2.15, "heat_carriers": {"median_free_path_nm": 22, "median_speed_km_per_s": 3.4, "median_lifetime_ps": 6.1, "percent_of_heat_capacity_that_carries_half_the_heat": 3.1}, "frequency_below_which_heat_is_carried_cm-1": {"50%": 97, "90%": 193}, "percent_of_heat_by_frequency_cm-1": {"0 to 50": 14, "50 to 100": 40, "100 to 150": 25, "150 to 200": 13, "200 to 250": 4, "250 to 300": 2, "over 300": 3}, "percent_of_heat_by_branch": {"1": 15, "2": 13, "3": 15, "4": 13, "5": 17, "6": 6, "7 to 42": 21}, "modes_that_carry_the_most_heat": [{"branch": 5, "at": "q = (1/13, 0, 0)", "equivalent_wavevectors": 6, "frequency_cm-1": 53, "speed_km_per_s": 6.6, "lifetime_ps": 17, "percent_of_heat": 4.2}, {"branch": 3, "at": "q = (1/13, 0, 1/3)", "equivalent_wavevectors": 12, "frequency_cm-1": 42, "speed_km_per_s": 4.0, "lifetime_ps": 27, "percent_of_heat": 4.1}, {"branch": 5, "at": "q = (1/13, 0, 1/3)", "equivalent_wavevectors": 12, "frequency_cm-1": 63, "speed_km_per_s": 5.5, "lifetime_ps": 14, "percent_of_heat": 4.0}, {"branch": 2, "at": "q = (1/13, 0, 0)", "equivalent_wavevectors": 6, "frequency_cm-1": 28, "speed_km_per_s": 3.4, "lifetime_ps": 35, "percent_of_heat": 2.2}, {"branch": 3, "at": "q = (2/13, 0, 1/3)", "equivalent_wavevectors": 12, "frequency_cm-1": 57, "speed_km_per_s": 4.3, "lifetime_ps": 15, "percent_of_heat": 2.0}, {"branch": 1, "at": "q = (1/13, 0, 1/3)", "equivalent_wavevectors": 12, "frequency_cm-1": 30, "speed_km_per_s": 3.2, "lifetime_ps": 21, "percent_of_heat": 2.0}, {"branch": 1, "at": "q = (1/13, 0, 0)", "equivalent_wavevectors": 6, "frequency_cm-1": 16, "speed_km_per_s": 2.7, "lifetime_ps": 45, "percent_of_heat": 1.8}, {"branch": 5, "at": "q = (0, 0, 1/3)", "equivalent_wavevectors": 2, "frequency_cm-1": 52, "speed_km_per_s": 7.6, "lifetime_ps": 18, "percent_of_heat": 1.8}], "heat_capacity_weighted_anharmonic_linewidth_percent_of_frequency": 2.5, "cubic_forces_at_classical_thermal_displacements_percent_of_harmonic": 15, "four_phonon_percent_of_heat_carrying_phonons_scattering": 15, "tunnelling_percent_of_conductivity": 4}, "structure": {"cell": {"a": 3.707, "c": 16.368}, "sites": [["Y", "4f", "1/3", "2/3", 0.0887], ["C", "2b", 0, 0, 0.25], ["O", "4f", "1/3", "2/3", 0.5516], ["N", "4e", 0, 0, 0.175]], "relaxed_in": "r²SCAN", "starting_structure": "a calculated one from the Materials Project"}, "ground_state": {"method": "r²SCAN", "program": "dft", "energy_above_hull_meV_per_atom": 0, "magnetic_order": "none"}, "notes_on_the_results": {"notes": ["The conductivity would be 23% higher without four-phonon scattering, and 2% lower in the relaxation-time approximation.", "Our own correction for the longest sound waves, which phono3py's mesh samples poorly, gives 8% of the conductivity.", "Tunnelling isn't calculated again for the mean values without four-phonon scattering, with one isotope of each element and in grains, but is held at 0.36 W/(m K).", "By the fitted force constants, the lowest optical mode at Γ is 22 cm⁻¹, moving the atoms mostly perpendicular to c, with 74% of its kinetic energy on Y, 13% on O and 12% on N; and the lowest mode of the waves that double the cell, at A, is 16 cm⁻¹, moving the atoms mostly perpendicular to c, with 73% of its kinetic energy on Y, 13% on O and 12% on N. Under 40 cm⁻¹ the fit can be off by tens of cm⁻¹, and can hide a weak instability.", "A separate calculation of its harmonic spectrum, by frozen waves, found no imaginary mode at its own wavevectors."]}, "run_times": {"this_property": ["Drawing of randomly displaced supercells: 1 s on 4 vCPUs (Intel Xeon).", "r²SCAN single point, 30 runs (70 atoms): from 6 s to 15 s (both of those: 4 k-points) on 16 vCPUs (AMD EPYC), summing to 4.9 min.", "r²SCAN single point, 30 runs: from 11 s (42 atoms, 4 k-points) to 27 s (42 atoms, 10 k-points) on 4 vCPUs (AMD EPYC), summing to 9.4 min.", "r²SCAN DFPT permittivity and Born charges with their ground state (14 atoms, 72 k-points, further k-points of its own for the field's response): 12 s on 16 vCPUs (AMD EPYC).", "phono3py and FourPhonon, phonon Boltzmann transport with three-phonon scattering and randomly sampled four-phonon processes, after a fit of force constants to given forces (14 atoms, 507 three-phonon q-points): 2.4 min on 16 vCPUs (AMD EPYC).", "Together these used 2.6 vCPU-hours."]}}